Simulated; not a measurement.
{"property": "XPS core-level shifts at a defect", "host": "monoclinic HfO₂", "formula": "HfO2", "space_group": "P2_1/c", "defect": "Ti on a site of Hf next to an interstitial O", "symbol": "Ti_Hf–O_i(+2)", "charge": 2, "series": ["Core-level shifts of Ti in monoclinic HfO₂", "Core-level shifts of the host's atoms around a guest on a site of Hf next to an interstitial O in monoclinic HfO₂"], "method": "Every value is calculated by DFT, and not measured, in the plane-wave PAW program VASP 6.6.1. The cell has 144 sites, on a lattice from r²SCAN in our DFT code, with one mean-value k-point, a cutoff of 410 eV and the PAW files Hf_sv_GW, O and Ti_sv. The start is the lowest state of this charge in an earlier search of many sites, shapes and spins, in r²SCAN and HSE06. Its relaxation is in the meta-GGA r²SCAN, as a closed shell. That state's bonds, charges and core levels are used to choose at most three atoms, within 5.5 Å of the defect. On that structure, r²SCAN, the screened hybrid HSE06 and the GGA PBEsol give each one's binding energy as the difference of two total energies (ΔSCF), without and with a whole core hole. Its electron leaves the cell, the valence electrons relax, and the atoms and the other core electrons are held. The hole has no spin, and there is no spin–orbit coupling. Such an energy holds a constant of the PAW file, so only its shift is given, from a reference in the same supercell. Our own code aligns each cell with the perfect one by its far atoms' core levels, and takes out the potential of a charged defect's images, as Kumagai and Oba's point charges (Phys. Rev. B 89, 195205) in the crystal's calculated static permittivity. Bader charges are from critic2, with the smooth valence density summed in the whole density's basins, so they can differ from all-electron ones. The warm-ups start from neutral atoms' density, which in a charged cell draws a harmless warning from VASP's mixer (BRMIX).", "definitions": "A positive shift is to a higher binding energy. It's that between two peaks of one sample, with one Fermi level, in the limit of few defects. A defect that moves the Fermi level also moves all the peaks together, which isn't counted. A charged defect's own potential is counted, with no screening by free carriers or by a nearby defect of the other sign. The initial-state part is from the Kohn–Sham core level in the ground state, and the screening part is the rest, which is negative where the electrons screen the hole better than at the reference. The final state is the one that an SCF with a closed shell reached, and there are no satellites, widths or intensities. Few atoms lie beside a dilute defect, so a shift doesn't show that its peak could be seen. A small v is a vacancy.", "lab_check": "This method missed its lab check, whose mark was a mean miss of 25%. On 36 shifts of a host's atom with one or two known bonds changed, r²SCAN's mean miss was 0.63 eV, or 56% of the measured shifts' mean size (59% in HSE06 and 52% in PBEsol). Of the 34 that were measured at 0.3 eV or more, it gave 33 the right sign and 1 almost no shift, but it gave the smaller shift of Si–H in silicon the wrong sign. All are lines of O, C, Si, Ge or As, so no metal's line was checked, and none was measured at a lone defect in a bulk crystal. They are of the same bond at a surface, at an interface or in a film, where its strain, screening and charge differ. Our shift was too large in 13 of the 14 where our defect was charged (mostly O–H), and too small in 15 of the 22 where it was neutral. On 6 shifts between two forms of a guest, mostly in heavily doped or implanted samples, r²SCAN's mean miss was 2.55 eV (89%), with every sign right. Most of that miss is from two shifts in SiO₂ between forms of opposite charge, which it made about 2.5 times too large.", "known_error": "In our tests in r²SCAN, a cell about twice as large moved 35 shifts at 16 charged defects by a mean 0.02 eV (1.5% of their mean size) and at most 0.08, and 12 shifts at 6 neutral ones by a mean 0.04 eV (6%) and at most 0.15, at a deep defect in silicon. A cutoff of 600 eV with harder PAW files for the light elements moved 20 shifts by a mean 0.01 eV (0.7%). Like atoms' core levels in the perfect cells differ by up to 0.04 eV, and mostly by under 0.01, so a shift of under 0.1 eV means little. Searching 61 defects again, with three times the random moves, found a lower state at 7 of their 183 stable charges (4%).", "notes": ["In our tests on a few gas molecules, this PAW file for Hf, with its frozen core, made Hf 4f shifts from the HfO₂ molecule's line about 0.3 eV (19%) larger than all-electron ΔSCF's in PySCF."], "lines": [{"line": "Ti 2p", "atom": "Ti1", "which": "the defect's own Ti", "neighbours_in_r²SCAN": "8 O at 1.92 to 2.24 Å", "Bader_charge_in_r²SCAN_e": 2.29, "against": "the line of Ti_Hf(0) in the same crystal", "shift_eV": {"r²SCAN": 0.62, "HSE06": 0.71, "PBEsol": 0.56}, "agreement_between_methods": "The three methods agree on the sign. They span 0.15 eV, or 24% of their mean size.", "parts_in_r²SCAN_eV": {"initial_state": 0.72, "screening": -0.1}, "alignment_and_images_included_in_r²SCAN_eV": 0.43, "reference_sites_in_r²SCAN": [{"neighbours": "7 O at 1.89 to 2.31 Å", "Bader_charge_e": 2.32}]}, {"line": "O 1s", "atom": "O2", "which": "part of the defect itself, on no site of O's own or sharing one", "neighbours_in_r²SCAN": "2 O at 1.46 to 1.49 Å, 1 Ti at 2.20 Å and 1 Hf at 2.70 Å", "Bader_charge_in_r²SCAN_e": -0.14, "against": "the mean line of O's sites in the perfect crystal", "note": "With the hole the lowest empty level lies only 0.09 eV in r²SCAN and 0.03 eV in PBEsol above the highest filled one, at this k-point, and the far atoms feel only part of the charge that they do of a hole in the perfect crystal (65% in PBEsol). So some charge may have fallen towards that hole, or another final state may lie close by, and this shift is less sure.", "shift_eV": {"r²SCAN": 5.44, "HSE06": 5.88, "PBEsol": 5.17}, "agreement_between_methods": "The three methods agree on the sign. They span 0.71 eV, or 13% of their mean size.", "parts_in_r²SCAN_eV": {"initial_state": 6.0, "screening": -0.56}, "alignment_and_images_included_in_r²SCAN_eV": 0.38, "reference_sites_in_r²SCAN": [{"share": 0.5, "neighbours": "4 Hf at 2.14 to 2.25 Å", "Bader_charge_e": -1.35, "shift_from_the_mean_eV": 0.24}, {"share": 0.5, "neighbours": "3 Hf at 2.04 to 2.14 Å", "Bader_charge_e": -1.29, "shift_from_the_mean_eV": -0.24}]}, {"line": "Hf 4f", "atom": "Hf12", "which": "the Hf whose bonds the defect changes most, or one of several such, which is on or near a site of its own, 2.7 Å from the nearest part of the defect", "neighbours_in_r²SCAN": "8 O at 2.06 to 2.70 Å", "Bader_charge_in_r²SCAN_e": 2.67, "against": "the line of Hf in the perfect crystal", "shift_eV": {"r²SCAN": 0.4, "HSE06": 0.4, "PBEsol": 0.39}, "agreement_between_methods": "The three methods agree on the sign. They span 0.01 eV, or 3% of their mean size.", "parts_in_r²SCAN_eV": {"initial_state": 0.41, "screening": -0.01}, "alignment_and_images_included_in_r²SCAN_eV": 0.36, "reference_sites_in_r²SCAN": [{"neighbours": "7 O at 2.04 to 2.25 Å", "Bader_charge_e": 2.65}]}], "structure_in_r²SCAN": {"shape": "One Ti lies 0.33 Å from a 7-fold site of Hf, with 8 O at 1.92 to 2.24 Å. One O lies between the sites, with 2 O at 1.46 to 1.49 Å, 1 Ti at 2.20 Å and 1 Hf at 2.70 Å. Those two atoms are 2.20 Å apart.", "largest_force_eV_per_Å": 0.03, "triplet_above_the_closed_shell_at_this_structure_and_k_point_eV": 2.99, "nearest_and_most_shifted_atoms": {"columns": "atom, x, y and z (Å from the defect's middle), Bader charge (e), and initial-state shift (eV; Hf 4f, O 1s and Ti 2p) from its own site in the perfect crystal, or for one of the defect's own atoms from its reference", "rows": ["Ti1 0.944 -0.027 -0.567 +2.29 +0.72", "O2 -0.944 0.027 0.567 -0.14 +6.00", "O3 -0.639 1.394 0.137 -0.66 +3.65", "O4 -0.980 -0.888 -0.603 -0.68 +3.69", "O5 2.250 1.107 -1.412 -1.27 +0.85", "O6 1.709 -1.458 -1.654 -1.28 +0.84", "O7 1.340 -1.409 0.863 -1.29 +0.50", "O8 -0.023 0.635 -2.278 -1.24 +0.61", "O9 1.693 1.065 1.098 -1.31 +0.63", "O10 -0.992 0.755 2.876 -1.27 +0.42", "O11 -1.542 -1.953 1.880 -1.27 +0.38", "Hf12 -2.690 -0.387 2.581 +2.67 +0.41", "O13 -3.352 1.106 1.168 -1.34 +0.34", "Hf14 0.232 2.235 2.192 +2.65 +0.58", "O15 -2.894 1.160 -1.449 -1.35 +0.50", "Hf16 -2.328 -2.659 0.027 +2.65 +0.63", "Hf17 -1.826 -0.323 -2.690 +2.65 +0.62"]}, "references": {"Ti_Hf(0)": "One Ti lies on a 7-fold site of Hf, with 7 O at 1.89 to 2.31 Å."}, "primitive_cell_Å": ["5.1136 0.0000 -0.0068", "0.0000 5.1816 0.0000", "-0.8647 0.0000 5.2237"], "supercell_matrix": [[-1, 2, -1], [1, 2, 1], [2, -1, -1]], "nearest_image_Å": 12.4}, "run_times": ["r²SCAN relaxation in VASP, with core levels and a triplet's single point, 2 runs (144 to 145 atoms): 769 to 1,311 s each on 16 vCPUs (AMD EPYC).", "r²SCAN relaxation of the perfect cell in VASP, with core levels and Bader charges (144 atoms): 341 s on 16 vCPUs (AMD EPYC).", "r²SCAN single point in VASP, and its Bader charges in critic2, 3 runs (144 to 145 atoms): 274 to 400 s each on 16 vCPUs (AMD EPYC, Intel Xeon).", "r²SCAN single points without a core hole and with each, in VASP, from a semilocal warm-up, 4 runs (144 to 145 atoms): 468 to 3,084 s each on 16 vCPUs (AMD EPYC).", "HSE06 single point without a core hole, in VASP, from a semilocal warm-up, 3 runs (144 to 145 atoms): 1,096 to 2,622 s each on 16 vCPUs (AMD EPYC, Intel Xeon).", "HSE06 single point with a core hole, in VASP, from a semilocal warm-up, 7 runs (144 to 145 atoms): 1,254 to 13,012 s each on 16 vCPUs (AMD EPYC, Intel Xeon).", "PBEsol single points without a core hole and with each, in VASP, from a semilocal warm-up, 4 runs (144 to 145 atoms): 370 to 1,178 s each on 16 vCPUs (AMD EPYC).", "PBEsol single point without a core hole, in VASP, from a semilocal warm-up (144 atoms): 222 s on 16 vCPUs (AMD EPYC)."]}